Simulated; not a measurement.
{"formula": "Ba3Zn3(TeO6)(PO4)2", "space_group": "P321", "property": "band gap", "method": {"name": "HSE06, without phonons or spin–orbit coupling, but for the values that name the coupling", "program": "dft"}, "notes": ["The change that spin–orbit coupling makes to the gap is from HSE06 made self-consistent with it."], "values": {"band_gap_eV": 5.0, "gap_type": "indirect", "valence_top_at": "H", "conduction_bottom_at": "Γ", "least_direct_gap_eV": 5.08, "least_direct_gap_at": "Γ", "band_gap_with_spin_orbit_eV": 5.0, "least_direct_gap_with_spin_orbit_eV": 5.07}, "structure": {"cell": {"a": 8.485, "c": 5.296}, "sites": [["Ba", "3e", 0.438, 0, 0], ["Zn", "3f", 0.7656, 0, 0.5], ["P", "2d", "1/3", "2/3", 0.5351], ["Te", "1a", 0, 0, 0], ["O", "2d", "1/3", "2/3", 0.2464], ["O", "6g", 0.0983, 0.2164, 0.207], ["O", "6g", 0.188, 0.7072, 0.645]], "relaxed_in": "r²SCAN", "starting_structure": "a measured one from the Crystallography Open Database"}, "ground_state": {"method": "r²SCAN", "program": "dft", "energy_above_hull_meV_per_atom": 0, "band_gap_eV": 3.74, "band_gap_with_spin_orbit_eV": 3.74, "magnetic_order": "none"}, "notes_on_the_results": {"on_the_method": {"known_error": "In our tests on crystals other than halides to which it gave 4 to 6 eV, HSE06 missed 14 measured band gaps by 0.4 eV on average, nearly always too narrow, and 28 edges of absorption by as much, either way."}}, "run_times": {"this_property": ["HSE06 single point with band energies, 2 runs (23 atoms, bands at 1 k-point): 41 s (16 k-points) and 66 s (18 k-points) on 16 vCPUs.", "HSE06+SOC single point with band energies (23 atoms, 16 k-points, bands at 1 k-point): 5.6 min on 32 vCPUs (AMD EPYC).", "Together these used 3.5 vCPU-hours."]}}